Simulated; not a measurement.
{"formula": "Pb3TiO5", "space_group": "P2_1", "property": "infrared spectrum", "method": {"name": "r²SCAN, from the harmonic vibrations at Γ and the Born charges", "program": "dft", "known_error": "In our tests of r²SCAN on 200 measured infrared and Raman lines of 41 crystals, half of the frequencies were within 1.6% and nine in ten within 7%, soft ones worst, but no intensity was compared with a measurement."}, "notes": ["By symmetry, the optical modes are 26A + 25B, seen in both Raman and infrared spectra.", "Only a few kinds of bond are examined in naming a mode's motion, so it may also stretch others.", "The lines are at their harmonic, transverse frequencies. Stability away from Γ wasn't calculated. Intensities are areas, averaged over directions and for a mole of the formula as it's written. A relative one has the largest as 100. Brackets give the direction of the field that is absorbed. Only the main shares of the kinetic energy are given.", "r²SCAN can greatly overstate the polar distortion of a salt of Pb or Bi, and the frequencies and the static permittivity may then be well off.", "The values leave out spin–orbit coupling.", "The remaining notes are on the crystal's structure and ground state.", "In a wide-gap oxide of Ti, V, Nb, Ta, Mo or W, the gap in r²SCAN is typically 0 to 15% below the measured edge of absorption, by our tests.", "With spin–orbit coupling a gap in r²SCAN is usually too narrow, so it needn't be nearer the real one than the gap without."], "caution": "Some of these results are doubtful; see the notes after them.", "structure": {"cell": {"a": 5.459, "b": 10.56, "c": 5.65, "beta": 93.63}, "sites": [["Pb", "2a", 0.0222, 0, 0.0096], ["Pb", "2a", 0.0091, 0.2711, 0.5024], ["Pb", "2a", 0.4727, 0.5167, 0.5488], ["Ti", "2a", 0.4714, 0.2793, 0.0465], ["O", "2a", 0.1436, 0.9558, 0.3947], ["O", "2a", 0.2014, 0.8154, 0.9011], ["O", "2a", 0.3266, 0.3598, 0.7862], ["O", "2a", 0.3191, 0.3471, 0.2959], ["O", "2a", 0.4117, 0.1117, 0.0399]], "relaxed_in": "r²SCAN", "starting_structure": "a calculated one from the Open Quantum Materials Database"}, "values": {"infrared_active_lines": 51, "strongest_line_cm-1": 617, "its_intensity_km_per_mol": 1706, "total_intensity_km_per_mol": 9027, "highest_polar_longitudinal_frequency_cm-1": 777, "lines": [{"frequency_cm-1": 29, "symmetry": "A (∥ b)", "relative_intensity": 0, "raman_active": true, "kinetic_energy": "Pb 86%"}, {"frequency_cm-1": 40, "symmetry": "A (∥ b)", "relative_intensity": 0, "raman_active": true, "kinetic_energy": "Pb 92%"}, {"frequency_cm-1": 49, "symmetry": "B (⊥ b)", "relative_intensity": 0, "raman_active": true, "kinetic_energy": "Pb 94%"}, {"frequency_cm-1": 53, "symmetry": "B (⊥ b)", "relative_intensity": 0, "raman_active": true, "kinetic_energy": "Pb 83%"}, {"frequency_cm-1": 54, "symmetry": "A (∥ b)", "relative_intensity": 0, "raman_active": true, "kinetic_energy": "Pb 97%"}, {"frequency_cm-1": 64, "symmetry": "B (⊥ b)", "relative_intensity": 4, "raman_active": true, "kinetic_energy": "Pb 88%"}, {"frequency_cm-1": 71, "symmetry": "B (⊥ b)", "relative_intensity": 1, "raman_active": true, "kinetic_energy": "Pb 87%"}, {"frequency_cm-1": 72, "symmetry": "A (∥ b)", "relative_intensity": 0, "raman_active": true, "kinetic_energy": "Pb 91%"}, {"frequency_cm-1": 76, "symmetry": "A (∥ b)", "relative_intensity": 0, "raman_active": true, "kinetic_energy": "Pb 96%"}, {"frequency_cm-1": 81, "symmetry": "B (⊥ b)", "relative_intensity": 0, "raman_active": true, "kinetic_energy": "Pb 86%"}, {"frequency_cm-1": 81, "symmetry": "A (∥ b)", "relative_intensity": 0, "raman_active": true, "kinetic_energy": "Pb 90%"}, {"frequency_cm-1": 88, "symmetry": "A (∥ b)", "relative_intensity": 0, "raman_active": true, "kinetic_energy": "Pb 49%, O 38%"}, {"frequency_cm-1": 97, "symmetry": "B (⊥ b)", "relative_intensity": 6, "raman_active": true, "kinetic_energy": "Pb 45%, O 41%"}, {"frequency_cm-1": 110, "symmetry": "A (∥ b)", "relative_intensity": 3, "raman_active": true, "kinetic_energy": "Pb 85%"}, {"frequency_cm-1": 112, "symmetry": "B (⊥ b)", "relative_intensity": 0, "raman_active": true, "kinetic_energy": "Pb 77%, O 20%"}, {"frequency_cm-1": 124, "symmetry": "A (∥ b)", "relative_intensity": 0, "raman_active": true, "kinetic_energy": "O 72%, Pb 21%"}, {"frequency_cm-1": 127, "symmetry": "B (⊥ b)", "relative_intensity": 2, "raman_active": true, "kinetic_energy": "Pb 65%, O 33%"}, {"frequency_cm-1": 132, "symmetry": "B (⊥ b)", "relative_intensity": 30, "raman_active": true, "kinetic_energy": "O 52%, Pb 30%, Ti 19%", "motion": "shifts TiO₄ groups"}, {"frequency_cm-1": 148, "symmetry": "A (∥ b)", "relative_intensity": 2, "raman_active": true, "kinetic_energy": "Pb 51%, O 34%, Ti 15%"}, {"frequency_cm-1": 162, "symmetry": "B (⊥ b)", "relative_intensity": 12, "raman_active": true, "kinetic_energy": "O 61%, Pb 23%, Ti 16%"}, {"frequency_cm-1": 167, "symmetry": "A (∥ b)", "relative_intensity": 2, "raman_active": true, "kinetic_energy": "O 69%, Ti 22%"}, {"frequency_cm-1": 176, "symmetry": "B (⊥ b)", "relative_intensity": 6, "raman_active": true, "kinetic_energy": "O 80%, Pb 18%", "motion": "turns TiO₄ groups"}, {"frequency_cm-1": 187, "symmetry": "A (∥ b)", "relative_intensity": 0, "raman_active": true, "kinetic_energy": "O 87%", "motion": "turns TiO₄ groups"}, {"frequency_cm-1": 195, "symmetry": "A (∥ b)", "relative_intensity": 4, "raman_active": true, "kinetic_energy": "O 78%"}, {"frequency_cm-1": 205, "symmetry": "B (⊥ b)", "relative_intensity": 12, "raman_active": true, "kinetic_energy": "Ti 48%, O 42%", "motion": "shifts TiO₄ groups"}, {"frequency_cm-1": 218, "symmetry": "A (∥ b)", "relative_intensity": 4, "raman_active": true, "kinetic_energy": "O 62%, Ti 29%"}, {"frequency_cm-1": 231, "symmetry": "A (∥ b)", "relative_intensity": 11, "raman_active": true, "kinetic_energy": "O 86%"}, {"frequency_cm-1": 234, "symmetry": "B (⊥ b)", "relative_intensity": 1, "raman_active": true, "kinetic_energy": "O 88%"}, {"frequency_cm-1": 244, "symmetry": "B (⊥ b)", "relative_intensity": 4, "raman_active": true, "kinetic_energy": "O 87%", "motion": "stretches Pb–O"}, {"frequency_cm-1": 282, "symmetry": "A (∥ b)", "relative_intensity": 0, "raman_active": true, "kinetic_energy": "O 82%, Ti 16%", "motion": "bends TiO₄ groups"}, {"frequency_cm-1": 290, "symmetry": "B (⊥ b)", "relative_intensity": 1, "raman_active": true, "kinetic_energy": "O 92%", "motion": "bends TiO₄ groups"}, {"frequency_cm-1": 298, "symmetry": "A (∥ b)", "relative_intensity": 0, "raman_active": true, "kinetic_energy": "O 88%", "motion": "bends TiO₄ groups"}, {"frequency_cm-1": 319, "symmetry": "B (⊥ b)", "relative_intensity": 2, "raman_active": true, "kinetic_energy": "O 80%, Ti 19%", "motion": "bends TiO₄ groups"}, {"frequency_cm-1": 338, "symmetry": "A (∥ b)", "relative_intensity": 0, "raman_active": true, "kinetic_energy": "O 87%", "motion": "bends TiO₄ groups"}, {"frequency_cm-1": 339, "symmetry": "B (⊥ b)", "relative_intensity": 10, "raman_active": true, "kinetic_energy": "O 83%, Ti 15%", "motion": "bends TiO₄ groups"}, {"frequency_cm-1": 346, "symmetry": "A (∥ b)", "relative_intensity": 0, "raman_active": true, "kinetic_energy": "O 94%", "motion": "bends TiO₄ groups"}, {"frequency_cm-1": 359, "symmetry": "B (⊥ b)", "relative_intensity": 10, "raman_active": true, "kinetic_energy": "O 92%", "motion": "bends TiO₄ groups"}, {"frequency_cm-1": 377, "symmetry": "B (⊥ b)", "relative_intensity": 18, "raman_active": true, "kinetic_energy": "O 92%", "motion": "bends TiO₄ groups"}, {"frequency_cm-1": 383, "symmetry": "A (∥ b)", "relative_intensity": 5, "raman_active": true, "kinetic_energy": "O 89%", "motion": "bends TiO₄ groups"}, {"frequency_cm-1": 396, "symmetry": "A (∥ b)", "relative_intensity": 17, "raman_active": true, "kinetic_energy": "O 84%", "motion": "stretches Pb–O"}, {"frequency_cm-1": 397, "symmetry": "B (⊥ b)", "relative_intensity": 13, "raman_active": true, "kinetic_energy": "O 91%", "motion": "stretches Pb–O"}, {"frequency_cm-1": 471, "symmetry": "A (∥ b)", "relative_intensity": 38, "raman_active": true, "kinetic_energy": "O 95%", "motion": "stretches Pb–O"}, {"frequency_cm-1": 517, "symmetry": "B (⊥ b)", "relative_intensity": 13, "raman_active": true, "kinetic_energy": "O 96%", "motion": "stretches Pb–O"}, {"frequency_cm-1": 617, "symmetry": "A (∥ b)", "relative_intensity": 3, "raman_active": true, "kinetic_energy": "O 65%, Ti 35%", "motion": "stretches Ti–O antisymmetrically"}, {"frequency_cm-1": 617, "symmetry": "B (⊥ b)", "relative_intensity": 100, "raman_active": true, "kinetic_energy": "O 66%, Ti 33%", "motion": "stretches Ti–O antisymmetrically"}, {"frequency_cm-1": 638, "symmetry": "B (⊥ b)", "relative_intensity": 93, "raman_active": true, "kinetic_energy": "O 65%, Ti 35%", "motion": "stretches Ti–O antisymmetrically"}, {"frequency_cm-1": 645, "symmetry": "A (∥ b)", "relative_intensity": 3, "raman_active": true, "kinetic_energy": "O 66%, Ti 34%", "motion": "stretches Ti–O antisymmetrically"}, {"frequency_cm-1": 664, "symmetry": "A (∥ b)", "relative_intensity": 88, "raman_active": true, "kinetic_energy": "O 65%, Ti 35%", "motion": "stretches Ti–O antisymmetrically"}, {"frequency_cm-1": 747, "symmetry": "B (⊥ b)", "relative_intensity": 0, "raman_active": true, "kinetic_energy": "O 70%, Ti 30%", "motion": "stretches Ti–O antisymmetrically"}, {"frequency_cm-1": 757, "symmetry": "A (∥ b)", "relative_intensity": 0, "raman_active": true, "kinetic_energy": "O 99%", "motion": "stretches Ti–O symmetrically"}, {"frequency_cm-1": 767, "symmetry": "B (⊥ b)", "relative_intensity": 5, "raman_active": true, "kinetic_energy": "O 94%", "motion": "stretches Ti–O"}]}, "ground_state": {"method": "r²SCAN", "program": "dft", "energy_above_hull_meV_per_atom": 32, "magnetic_order": "none"}, "notes_on_the_results": {"notes": ["The second strongest line, at 638 cm⁻¹, is 93% as strong as the strongest, so a small error could make them change places.", "The Born charges, as means over directions and each element's atoms, are 3.01 for Pb, 4.13 for Ti and −2.63 for O. A line's dipole needn't follow from the mean Born charges, since their principal values run from 2.49 to 3.76 for Pb and from −4.34 to −1.16 for O."]}, "run_times": {"this_property": ["r²SCAN DFPT Γ-point phonons, permittivity and Born charges with their ground state (18 atoms, 36 k-points, further k-points of its own for the field's response): 6 s on one H100 GPU."]}}